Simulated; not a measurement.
{"formula": "ScZr4TiSi4", "space_group": "P4/m", "property": "electric field gradients and quadrupole couplings", "method": {"name": "r²SCAN", "program": "dft", "known_error": "In our tests on 74 crystals, none a known magnet or with a U, 83 quadrupole couplings lay typically 10% from the measured ones, but small ones can be far off, and in four salts with nearly degenerate d orbitals Fe's Mössbauer splittings were mostly 1.6 to 3 times too large."}, "notes": ["The gradients are for atoms at rest. Vzz is the tensor's principal value of largest size. A coupling is the size of eQVzz/h, for the isotope's tabulated quadrupole moment Q (Stone, IAEA, INDC(NDS)-0833, 2021).", "The remaining notes are on the crystal's structure and ground state.", "r²SCAN can give a metal moments that are too large, or that the real one lacks, and can choose the wrong order."], "caution": "Some of these results are doubtful; see the notes after them.", "structure": {"cell": {"a": 6.974, "c": 3.757}, "sites": [["Sc", "1a", 0, 0, 0], ["Zr", "4k", 0.1776, 0.3323, 0.5], ["Ti", "1c", 0.5, 0.5, 0], ["Si", "4j", 0.1263, 0.6224, 0]], "relaxed_in": "r²SCAN", "starting_structure": "a calculated one, made by putting other elements into a structure from the Materials Project or the Crystallography Open Database and relaxing it with the learned potential PET-OMat"}, "values": {"sites": {"Sc": {"Vzz_1e21_V_per_m2": 1.5, "asymmetry": 0.03, "Vzz_axis": "along c", "isotope": "45Sc", "quadrupole_coupling_size_MHz": 7.99, "highest_NQR_line_MHz": 1.71}, "Zr": {"Vzz_1e21_V_per_m2": 2.48, "asymmetry": 0.21, "isotope": "91Zr", "quadrupole_coupling_size_MHz": 10.6, "highest_NQR_line_MHz": 3.14}, "Ti": {"Vzz_1e21_V_per_m2": 0.68, "asymmetry": 0.49, "isotope": "49Ti", "quadrupole_coupling_size_MHz": 4.07, "highest_NQR_line_MHz": 0.851}, "Si": {"Vzz_1e21_V_per_m2": 2.16, "asymmetry": 0.16}}}, "ground_state": {"method": "r²SCAN", "program": "dft", "energy_above_hull_meV_per_atom": 28, "magnetic_order": "ferrimagnetic"}, "notes_on_the_results": {"notes": ["At Zr, Ti and Si, a coarser mesh of k-points may change the gradient by up to a quarter, or by 0.04 × 10²¹ V/m² where it is small.", "The gradients are those of the magnetic state, whose order, uneven filling of the orbitals or slight distortion can give a site a gradient or an asymmetry that the structure's symmetry forbids. Where it makes a site's atoms differ, the largest is given. Vzz runs from +2.27 to +2.48 at Zr and from +0.48 to +0.68 at Ti. An NQR line leaves out the hyperfine field of that order, which would split it."]}, "run_times": {"this_property": ["r²SCAN single point with electric field gradients, 2 runs (20 atoms, spin-polarised): 1.9 min (256 k-points) and 4.3 min (480 k-points) on 16 vCPUs (AMD EPYC)."]}}